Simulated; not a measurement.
{"formula": "NaCl", "space_group": "Fm-3m", "property": "relaxed structure and formation energy", "method": {"name": "r²SCAN", "program": "dft", "known_error": "On oxides and halides in our tests, it missed measured formation enthalpies by 0.07 eV per atom and volumes by 1% on average. Its competing phases and elements may have used one too. Put on one zero, their energies agreed within 0.13 meV per atom in nine of ten, but about one magnetic run in fifty ended in another state."}, "notes": ["A learned potential took the relaxation's first steps, and DFT finished it. No distortion of lower symmetry was looked for, except any that an order of spins or orbitals brings, so the crystal may be unstable against one.", "The hull is built from a list of measured and predicted phases of these elements, in the same method. Most of those were relaxed by a learned potential and then loosely by DFT, which in a few left the potential's cell as it was.", "The formation energy is relative to bcc Na and Cl₂ molecules.", "The gap of a halide in r²SCAN is typically 25 to 35% too narrow, by our tests."], "values": {"formation_energy_eV_per_atom": -2.098, "energy_above_hull_meV_per_atom": 0, "cohesive_energy_eV_per_atom": 3.28, "band_gap_eV": 5.97, "gap_is_direct": true, "least_direct_gap_eV": 5.97, "density_g_per_cm3": 2.2, "volume_Å3_per_atom": 22.05, "magnetic_order": "none", "dimensions_of_bonding": 3, "is_polar": false, "nearest_neighbours_Å": {"Na–Cl": 2.8}, "neighbours": {"Na": "6 Cl at 2.80 Å [NaCl₆ octahedron]", "Cl": "6 Na at 2.80 Å"}, "shortest_distances_of_other_pairs_Å": {"Na–Na": 3.97}, "lowest_mixture_of_other_formulas": [{"formula": "Na4Cl3", "space_group": "R-3m", "share_of_atoms": 0.778, "formation_energy_eV_per_atom": -1.751, "structure_is_from": "Alexandria"}, {"formula": "NaCl3", "space_group": "R-3m", "share_of_atoms": 0.222, "formation_energy_eV_per_atom": -1.043, "structure_is_from": "OQMD"}], "energy_above_that_mixture_meV_per_atom": -505}, "measured": ["Measured at 295 K: a = 5.639 Å (Jürgens et al., Inorganic Chemistry, 2000; COD 4300180). The relaxed volume is 1.6% smaller.", "The measured enthalpy of formation is −2.131 eV per atom, at room temperature, taken here to be of the form with space group Fm-3m (quoted by Friedrich et al., arXiv:1811.08952, 2018).", "The measured cohesive energy is 3.34 eV per atom, with the zero-point energy taken out (quoted by Jana and Śmiga, arXiv:2611.38481, 2026).", "The measured band gap is 8.75 eV, at 300 K, taken here to be of the form with space group Fm-3m (quoted by Mishra and Makov, Materials, 2022).", "Another published value of the band gap is 8.5 eV, at an unstated temperature, taken here to be of the form with space group Fm-3m (quoted by Jana and Śmiga, arXiv:2611.38481, 2026).", "The measured optical gap is 7.9 eV, at an unstated temperature, from the lowest absorption peak, taken here to be of the form with space group Fm-3m (quoted by Onishi and Fu, arXiv:2406.06783, 2024).", "The measured bulk modulus is 26.6 GPa, at 4.2 K (quoted by Doll and Stoll, arXiv:cond-mat/9707218, 1997).", "The measured isotropic shear modulus is 14.6 GPa (quoted by Toher et al., arXiv:1611.05714, 2016).", "The measured isotropic Poisson's ratio is 0.255 (quoted by Toher et al., arXiv:1611.05714, 2016).", "The measured hardness is 0.178 GPa (Combes et al., Journal of the Optical Society of America, 1951).", "The measured longitudinal speed of sound is 4.56 km/s, from the elastic constants, on a single crystal (quoted by Kieffer, Reviews of Geophysics and Space Physics, 1979).", "The measured transverse speed of sound is 2.61 km/s, from the elastic constants, on a single crystal (quoted by Kieffer, Reviews of Geophysics and Space Physics, 1979).", "The measured Debye temperature is 321 K, from elastic constants at 4.2 K (Lewis et al., Physical Review, 1967).", "The measured pressure of the first change of structure is 30 GPa, to the CsCl type (quoted by Zhang et al., arXiv:1211.3644, 2012).", "The measured melting point is 1074 K (quoted by Sangster and Pelton, Journal of Physical and Chemical Reference Data, 1987).", "The measured heat capacity is 25.27 J/(K·mol of atoms), at 300 K (quoted by Nath et al., arXiv:1603.06924, 2016).", "The measured standard entropy is 36.05 J/(K·mol of atoms), at 298 K (quoted by the CRC Handbook of Chemistry and Physics, 2000).", "The measured linear thermal expansion is 39.7 × 10⁻⁶/K, at room temperature (quoted by Li, Journal of Physical and Chemical Reference Data, 1976).", "The measured Grüneisen parameter is 1.58, at about 298 K (quoted by Hofmeister, Materials, 2021).", "The measured thermal conductivity of the lattice is 7.1 W/(m K), at 300 K (quoted by Toher et al., arXiv:1407.7789, 2014).", "The measured highest infrared-active phonon that isn't an LO mode is 164 cm⁻¹, by far-infrared transmission, on a film (Fuller, thesis, 1965).", "The measured static permittivity is 5.43, at 4.2 K (quoted by Li, Journal of Physical and Chemical Reference Data, 1976).", "The measured electronic permittivity is 2.34 (quoted by Onishi and Fu, arXiv:2406.06783, 2024).", "The measured refractive index is 1.527, for light of 1.768 μm, at 293 K (quoted by Durvasula and Murarka, GACIAC HB-84-01, 1984).", "The measured isotropic chemical shift of its Na atoms is about 7.2 ppm, relative to aqueous NaCl, at 298 K, by magic-angle-spinning NMR, on residual NaCl in another compound's powder (Wu et al., Nature Communications, 2021).", "The measured change of volume on melting is 26% (quoted by Zykova-Timan et al., arXiv:cond-mat/0512282, 2005).", "The measured first step of the 4f–5d absorption, at the band's low-energy edge, of dilute Eu²⁺ in this crystal is 3.02 eV (assessed by Dorenbos, Journal of Materials Chemistry C, 2023).", "The measured Stokes shift of dilute Eu²⁺ in this crystal is 0.12 eV (assessed by Dorenbos, Journal of Materials Chemistry C, 2023).", "The measured 5d–4f emission of dilute Eu²⁺ in this crystal is 2.9 eV, from the absorption and Stokes shift (assessed by Dorenbos, Journal of Materials Chemistry C, 2023).", "The measured activation energy for migration of its Na atoms is 0.73 eV, for a sodium vacancy, from 703 to 763 K, from the ionic conductivity, on a single crystal (Beyeler and Lazarus, Zeitschrift für Naturforschung A, 1971).", "The measured elastic constants are C₁₁ = 57.3 GPa, C₁₂ = 11.2 GPa and C₄₄ = 13.3 GPa, at 4.2 K, on a single crystal (quoted by Wang et al., RSC Advances, 2016).", "A measured enthalpy of formation is usually for about 298 K, and from the elements in their standard states. It includes zero-point motion and the heat that the compound and its elements take up from 0 K, which a calculated formation energy leaves out.", "A measured cohesive energy includes spin–orbit coupling, which usually lowers it, and which matters only with heavier elements. Zero-point motion, which a calculated one leaves out, lowers it too, unless that has been taken out.", "A measured gap includes the effects of vibrations and of spin–orbit coupling, which usually narrow it, and an optical one is lower again by the exciton's binding. Where the gap is indirect, a value that isn't said to be direct or indirect may be the lowest direct gap.", "Measured: band gap 8.8 eV (single crystal, approximate, from Wannier-Mott exciton series limit).", "Measured: band gap 8.5 eV.", "Measured: band gap 8.97 eV.", "Measured: band gap 8.8 eV (cubic).", "Measured: cohesive energy 3.28 eV per atom.", "Measured: cohesive energy 640 kJ/mol (enthalpy of atomization).", "Measured: density 2.16 g/cm³ (face-centred cubic).", "Measured: density 2.17 g/cm³ (rock salt).", "Measured: density 2.18 g/cm³ (rock salt, 298 K).", "Measured: formation enthalpy -411.15 kJ/mol (298.15 K).", "Measured: formation enthalpy -411 kJ/mol (298 K, bomb calorimetry).", "Measured: formation enthalpy -411.3 kJ/mol (cubic, 298 K).", "Measured: volume 22.43 Å³/atom (298 K, diffraction).", "Measured: volume 22.43 Å³/atom (diffraction)."], "structure": {"cell": {"a": 5.608}, "sites": [["Na", "4a", 0, 0, 0], ["Cl", "4b", 0.5, 0.5, 0.5]], "relaxed_in": "r²SCAN", "before_relaxation": {"source": "a measured one from the Crystallography Open Database", "space_group": "Fm-3m", "cell": {"a": 5.639}, "sites": [["Na", "4a", 0, 0, 0], ["Cl", "4b", 0.5, 0.5, 0.5]]}}, "notes_on_the_results": {"notes": ["Through its 6 Cl, Na shares edges with 12 Na, and corners with 6 Na (Na–Cl–Na 180°).", "Learned potentials relaxed some other structures of this formula and put them higher, and DFT didn't calculate them. The nearest are in space groups P6_3/mmc, P6_3mc and Pm-3m, and are estimated to lie about 65, 105 and 155 meV per atom higher.", "The relaxed crystal is itself among the listed phases, one from the Materials Project, and the Materials Project or the COD lists a sample in its space group.", "No moments survive from a start with parallel spins.", "The band gap is direct, at Γ.", "The temperature of 300 K that is given for the measured band gap is doubtful. The paper that quotes that gap has it only as the heading of a column, which also lists two silver halides' gaps at about the values that optical absorption gives at 4.2 K (Joesten, thesis, 1966)."]}, "run_times": {"relaxation_and_ground_state": ["r²SCAN single point, 2 runs (2 atoms): 4 s (6×6×6 k-mesh, spin-polarised) and 5 s (1,024 k-points) on 4 vCPUs (Intel Xeon).", "r²SCAN relaxation (2 atoms, 6×6×6 k-mesh, 4 steps): 4 s on 4 vCPUs (Intel Xeon).", "r²SCAN single point with band energies, 2 runs (2 atoms, 6×6×6 k-mesh): 3 s (bands at 68 k-points) and 4 s (bands at 2 k-points) on 4 vCPUs (Intel Xeon).", "Together these used 80 vCPU-seconds."]}}